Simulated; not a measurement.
{"formula": "K3Ba2NpS6", "space_group": "C2/m", "property": "effective masses", "method": {"name": "r²SCAN+rVV10 without spin–orbit coupling or phonons, as the bare bands' conductivity masses, averaged over each edge's carriers at 300 K", "program": "The DFT code and BoltzTraP2 26.3.1"}, "notes": ["A carrier's mass is the harmonic mean over directions.", "The distance to the next band is the least at one k-point, among the states within 0.1 eV of the edge.", "The moments are held in their order, which a real crystal may have lost at 300 K. Another order, even of nearly the same energy, can halve or double a heavy mass.", "Values are capped at 50 mₑ. A heavier mass is only rough, and the interpolation's noise can make it far too light.", "In reality an actinide's 5f bands are much changed by spin–orbit coupling and by correlation, which are left out, so the figures for any edge that is made of them are only a rough guide.", "The remaining notes are on the crystal's structure and ground state.", "A partly filled 5f shell has several states in r²SCAN, and a calculation can end in one that is up to 0.1 eV per atom above the lowest, with another gap and another ranking of the magnetic orders.", "The ground state's moments on neptunium are the spins alone, without the orbital moments that spin–orbit coupling brings. The real moments on neptunium, and their order, may be quite different, or they may vanish.", "r²SCAN puts the filled 5f levels of neptunium too high and the empty ones too low, so the real gap may be much wider than r²SCAN's.", "r²SCAN+rVV10 can choose the wrong magnetic order, or give one to a crystal that really has none."], "caution": "Some of these results are doubtful; see the notes after them.", "values": {"electron_mass_mₑ": 6.7, "electron_masses_by_direction_mₑ": {"along a": 2.4, "along b": "over 50", "normal to the ab plane": "over 50"}, "electron_density_of_states_mass_mₑ": 8.5, "effective_density_of_conduction_states_at_300_K_per_cm3": 6.3e+20, "distance_to_the_next_conduction_band_of_its_spin_eV": 0.0, "hole_mass_mₑ": 11, "hole_masses_by_direction_mₑ": {"along a": 3.8, "along b": "over 50", "normal to the ab plane": "over 50"}, "hole_density_of_states_mass_mₑ": 8.4, "effective_density_of_valence_states_at_300_K_per_cm3": 6.2e+20, "distance_to_the_next_valence_band_of_its_spin_eV": 0.23}, "structure": {"cell": {"a": 7.585, "b": 13.115, "c": 7.646, "beta": 109.63}, "sites": [["K", "2a", 0, 0, 0], ["K", "4g", 0, 0.3293, 0], ["Ba", "4h", 0, 0.1671, 0.5], ["Np", "2d", 0, 0.5, 0.5], ["S", "4i", 0.2882, 0, 0.71], ["S", "8j", 0.2163, 0.356, 0.7153]], "relaxed_in": "r²SCAN+rVV10", "starting_structure": "a calculated one from the Alexandria database"}, "ground_state": {"method": "r²SCAN+rVV10", "program": "dft", "energy_above_hull_meV_per_atom": 31, "magnetic_order": "antiferromagnetic", "kind_of_order_is_decided_in_this_method": false}, "notes_on_the_results": {"notes": ["Electrons: 2.39 mₑ along a, 57 along b and 71 normal to the ab plane, with a harmonic mean of 6.66. Their density-of-states mass, with all bands and valleys, is 8.54 mₑ. At the edge's own wavevector, the next band of its spin lies 0.18 eV higher. Among the states within 0.1 eV of the edge, that vertical distance falls to zero.", "Holes: 3.83 mₑ along a, 130 along b and 160 normal to the ab plane, with a harmonic mean of 10.9. Their density-of-states mass, with all bands and valleys, is 8.44 mₑ. At the edge's own wavevector, the next band of its spin lies 0.32 eV lower. Among the states within 0.1 eV of the edge, that vertical distance falls to about 0.23 eV.", "The gap of these bands, 0.81 eV, is well under HSE06's, 1.75, so their edges may be other states than the real ones, or have other shapes.", "The magnetic cell is twice as large as the crystal's primitive cell. That folds the bands, so the next band can be the same one, brought from another wavevector.", "The remaining notes are on the crystal's structure and ground state.", "The magnetic order is undecided, since the lowest states are too close to rank with confidence. The spins lie 7.6 Å or more apart and hardly couple, so they would be paramagnetic at all but the lowest temperatures.", "The gap depends on the order: in r²SCAN+rVV10 and on the same k-points, another state, with a net moment of 2.0 μB per formula unit, has a gap that is 0.14 eV narrower."], "on_the_method": {"known_error": "We have no test on magnets or on bands as narrow as its electrons' and holes', whose masses depend strongly on the functional, and whose real carriers often hop as small polarons."}}, "run_times": {"this_property": ["r²SCAN+rVV10 single point with band energies, 5 runs (24 atoms, 75 k-points, spin-polarised): from 1.9 min (bands at 30 k-points) to 7.8 min (bands at 320 k-points) on 16 vCPUs, summing to 18 min.", "BoltzTraP2, band interpolation and Boltzmann transport (24 atoms, 14 bands, 222 irreducible k-points): 5 s on 4 vCPUs (AMD EPYC).", "Together these used 4.8 vCPU-hours."]}}